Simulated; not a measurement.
{"property": "adsorption energy", "adsorbate": "SiMe3(OMe)", "adsorbate_name": "methoxytrimethylsilane", "adsorbate_formula": "C4H12OSi", "surface": "bare θ-TaN(0001), ending in Ta", "series": ["Adsorption of trimethylsilyl compounds, Me3SiX, on bare θ-TaN(0001), ending in Ta, changing the group X"], "definition": "The energy of the slab with one adsorbate, less those of the relaxed clean slab and the free adsorbate, so that a negative one means binding. It has no zero-point, thermal or spin–orbit term.", "method": "Plane-wave PAW DFT, with a dipole correction and Gaussian smearing of 0.2 eV, extrapolated to none. r²SCAN+rVV10 relaxed the slabs at a cutoff of 570 eV with a shifted 2×2 mesh, and their energies are single points with a shifted 3×3 mesh. rev-vdW-DF2 and vdW-DF2 each relaxed the lowest structure and its references again, with no search of its own (so a looser form may be lower in it) and with the slab scaled to its own lattice, at 510 eV (570 for vdW-DF2). The free adsorbate is in a box, at Γ with 0.01 eV of smearing, relaxed from a conformer that the learned potential OrbMol chose. The DFT code's cutoffs are the middle of a smooth edge, and its single points have its search for lower electronic states. The slab's runs have no spin.", "slab": "The slab was cut from the bulk crystal, with 7 atomic layers, and Ta outermost on both sides. The lowest 3 are held at the bulk's places. Its cell has 48 Ta and 36 N, and one adsorbate on one side, which is 1.12 per nm².", "search": "The learned potential PET-MAD with D3 and another learned potential proposed poses from 240 starts and 48 further moves. DFT took a few steps in 13 trials, and went on to relax 6. The search was for the whole molecule, and didn't look for its reactions, whose products may lie much lower. Starts were put in contact, so a barrier may lie between the gas and a structure here.", "known_errors": "Against 5 measured energies of small molecules on RuO₂, IrO₂ and TiN, r²SCAN+rVV10 failed our check. It missed them by 0.47 eV on average (41% of their mean), mostly binding too strongly. The other methods' errors in the energies were 31% in rev-vdW-DF2, 17% in vdW-DF2 and 36% in RPBE. None of those adsorbates had Si. Against the RPA on its own structures, on Cu, Ru, Mo and TiN, r²SCAN+rVV10 bound molecules more strongly by 0.42 eV on average (44%, in 38 cases), and atoms and radicals by 0.45 eV (12%, in 17). rev-vdW-DF2 did so by 21% and 13%. In 70 random cases, two searches that were at least as thorough as this one differed by over 0.05 eV in five (by up to 1.2 eV, or about 50%), and in a sixth only one of them found a minimum with the molecule whole. So a lower structure is missed in a few per cent or more. In 25 cases, 1.3 to 2 times the area moved the energy by 0.02 eV on average (1%), and 0.19 at most. On ten metallic faces two more held layers moved CO's and O's energies by 0.06 eV on average (2%), and by 0.13 at most.", "notes": ["θ-TaN has the structure of WC, and isn't the usual hexagonal phase, ε. Barrier films are mostly cubic or amorphous.", "The energies here count from a higher, metastable form."], "adsorption_energy_eV": {"r²SCAN+rVV10": -1.1, "rev-vdW-DF2": -0.85, "vdW-DF2": -0.5}, "agreement": "The 3 functionals agree on the sign. They span 0.60 eV, or 55% of r²SCAN+rVV10's value.", "lower_product_from_another_start": {"about": "So in r²SCAN+rVV10 the whole adsorbate is at best metastable. The barrier to this wasn't calculated and may be high, and other products may lie lower.", "binding": "It is split into C3H9OSi (bonded to the surface's Ta), CH2 (bonded to the surface's Ta) and H (bonded to the surface's Ta). Within the adsorbate 1 Si–C and 1 C–H bonds opened.", "energy_from_the_same_zero_eV": {"r²SCAN+rVV10": -4.95, "rev-vdW-DF2": -4.4, "vdW-DF2": -3.07}}, "log10_of_the_desorption_rate_per_s": {"about": "Only an estimate, which takes the binding energy for the barrier. Its prefactor of 1e16 per second is assumed, and could be off by two or three powers of ten. Each 0.1 eV of error in the energy is about another, and r²SCAN+rVV10 mostly binds too strongly, so the true rate is probably higher, and may lie outside the range. A reaction may come first.", "150 °C": {"r²SCAN+rVV10": 3, "range_over_the_functionals": [3, 10]}, "300 °C": {"r²SCAN+rVV10": 6, "range_over_the_functionals": [6, 12]}}, "in_r²SCAN+rVV10": {"geometry": {"about": "A bond here is a distance within 0.4 Å of the sum of two covalent radii, or 0.3 Å with H.", "binding": "Its O is bonded to 1 Ta of the surface; 2 of its H are each bonded to 1 Ta of the surface; 2 of its C are each bonded to 1 Ta of the surface.", "bonds_to_the_surface": {"adsorbate O (which had bonds to 1 C and 1 Si) to surface Ta (which had 3 N among its neighbours)": {"ang": [2.15], "bond_index_ICOBI": [0.43]}, "adsorbate H (which had bonds to 1 C) to surface Ta (which had 3 N among its neighbours)": {"ang": [2.05, 2.05], "bond_index_ICOBI": [0.1, 0.1]}, "adsorbate C (which had bonds to 3 H and 1 Si) to surface Ta (which had 3 N among its neighbours)": {"ang": [2.64, 2.64], "bond_index_ICOBI": [0.2, 0.19]}}, "height_of_its_lowest_O_over_the_outermost_Ta_ang": 2.24, "its_most_changed_bonds_free_and_adsorbed_ang": {"Si–O": [[1.653, 1.722]], "Si–C": [[1.868, 1.918], [1.858, 1.893], [1.868, 1.89]], "C–H": [[1.092, 1.141], [1.092, 1.141], [1.096, 1.085], [1.096, 1.092]]}, "angles_free_and_adsorbed_deg": {"at its bonded O": [[122.8], [128.0]]}, "largest_move_in_the_slab_but_for_H_ang": {"Ta": 0.1}, "shortest_distance_to_its_periodic_images_ang": 4.92}, "parts_of_the_energy_eV": {"straining_the_slab": 0.19, "straining_the_adsorbate": 1.35, "between_its_periodic_images_without_the_slab": -0.01, "joining_the_two_in_those_shapes": -2.63}, "rVV10's_term_within_the_whole_eV": -0.68, "bader_charges_e": {"net_on_the_adsorbate's_atoms": -0.42, "at_its_closest_bonds_before_and_after": {"adsorbate O (which had bonds to 1 C and 1 Si)": [-1.42, -1.43], "adsorbate H (which had bonds to 1 C)": [0.01, -0.05], "adsorbate C (which had bonds to 3 H and 1 Si)": [-0.74, -0.84], "surface Ta (which had 3 N among its neighbours)": [0.79, 1.02]}}, "dipole_of_the_free_adsorbate_debye": 0.98, "work_function_clean_and_covered_eV": [5.23, 3.71], "d_band_centre_of_the_clean_site_from_the_fermi_level_eV": {"Ta": 1.42}, "other_relaxed_structures": [{"binding": "Its O is bonded to 1 Ta of the surface; 1 of its C is bonded to 1 Ta of the surface; 2 of its H are each bonded to 1 Ta of the surface.", "closest_bonds": ["adsorbate O (which had bonds to 1 C and 1 Si) to surface Ta (which had 3 N among its neighbours), 2.27 Å", "adsorbate C (which had bonds to 3 H and 1 Si) to surface Ta (which had 3 N among its neighbours), 2.71 Å"], "energy_from_the_same_zero_eV": -1.09}, {"binding": "Its O is bonded to 1 Ta of the surface; 2 of its H are each bonded to 1 Ta of the surface.", "closest_bonds": ["adsorbate O (which had bonds to 1 C and 1 Si) to surface Ta (which had 3 N among its neighbours), 2.23 Å", "adsorbate H (which had bonds to 1 C) to surface Ta (which had 3 N among its neighbours), 2.22 Å"], "energy_from_the_same_zero_eV": -1.07}], "structure": {"about": "In Å, from the slab's nearest atom, with z along the outward normal.", "cell_ang": [[10.15, 0.0, 0.0], [-5.075, 8.79, 0.0], [0.0, 0.0, 30.0]], "adsorbate": ["Si -1.67 -0.05 2.66", "C 0.22 -0.06 2.63", "H 0.54 0.83 3.18", "H 1.00 -0.11 1.79", "H 0.49 -0.95 3.20", "C -1.77 0.16 4.57", "H -2.79 0.15 4.96", "H -1.26 -0.70 5.02", "H -1.26 1.05 4.94", "C -2.63 -1.68 2.63", "H -2.00 -2.36 3.21", "H -2.97 -2.36 1.79", "H -3.55 -1.49 3.18", "C -3.11 2.39 3.04", "O -2.52 1.38 2.19", "H -4.17 2.43 2.82", "H -2.64 3.35 2.81", "H -2.95 2.13 4.09"], "nearest_atoms_of_the_slab": ["Ta 0.00 0.00 0.00", "Ta -2.54 -1.47 0.00", "Ta -2.55 1.49 0.04", "Ta 2.54 -1.47 -0.07", "Ta -2.53 -4.41 -0.07", "Ta -5.11 -2.91 -0.07", "Ta 2.54 1.49 -0.06", "Ta -2.55 4.44 -0.07", "Ta -5.11 2.96 -0.07", "Ta 0.01 -2.96 -0.08", "N 0.84 -1.45 -1.52", "N -1.70 -2.92 -1.52", "N -4.24 -1.45 -1.52", "N 0.84 1.47 -1.52", "Ta -5.12 0.02 -0.07", "Ta 0.01 2.97 -0.08"]}}, "as_the_other_functionals_relaxed_it": {"rev-vdW-DF2": {"lattice_longer_by_percent": 0.3, "binding": "Its O is bonded to 1 Ta of the surface; 1 of its C is bonded to 1 Ta of the surface.", "bond_from_its_O_to_Ta_ang": 2.29}, "vdW-DF2": {"lattice_longer_by_percent": 2.7, "binding": "Its O is bonded to 1 Ta of the surface.", "bond_from_its_O_to_Ta_ang": 2.49}}, "orbital_levels_from_the_vacuum_eV": {"about": "An empty level within 1.2 eV of the vacuum is left out.", "r²SCAN+rVV10": {"free_adsorbate": {"highest_filled": -6.44}}}, "runs_below": "They are those on the slab with its adsorbate, and any that ran out of memory. The references' had like inputs, and are left out with their warnings. The first steps were stopped after six on purpose, which the DFT code can call a failure.", "run_times": ["relaxations with a learned potential, and not DFT (102 atoms): 29 s on one shared H100.", "search for poses with the learned potential PET-MAD-S 1.6.0 and D3 (102 atoms): 904 s on 16 vCPUs (AMD EPYC).", "r²SCAN+rVV10 first steps from several poses in the DFT code, 4 runs (102 atoms): 711 to 1,128 s each on 8 vCPUs (AMD EPYC).", "r²SCAN+rVV10 relaxation, 6 runs (102 atoms): 341 to 2,641 s each on 8 vCPUs (AMD EPYC, Intel Xeon).", "run in the DFT code that needed more memory, 3 runs: 762 to 1,906 s each on 8 vCPUs (AMD EPYC, Intel Xeon).", "r²SCAN+rVV10 single point, 2 runs (102 atoms): 704 to 1,536 s each on 16 vCPUs (AMD EPYC, Intel Xeon).", "r²SCAN+rVV10 single point, 3 runs (102 atoms): 905 to 1,393 s each on 8 vCPUs (AMD EPYC, Intel Xeon).", "rev-vdW-DF2 relaxation, 2 runs (102 atoms): 294 to 705 s each on 8 vCPUs (AMD EPYC).", "rev-vdW-DF2 single point, 2 runs (102 atoms): 147 to 203 s each on 8 vCPUs (AMD EPYC).", "vdW-DF2 relaxation, 2 runs (102 atoms): 2,015 to 2,559 s each on 8 vCPUs (Intel Xeon).", "vdW-DF2 single point, 2 runs (102 atoms): 332 to 520 s each on 8 vCPUs (AMD EPYC, Intel Xeon)."]}